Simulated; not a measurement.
{"material": "amorphous SiO₂/largely crystalline HfO₂ with an oxide layer of 75% Th and 25% Sr", "family": "dipole layers between amorphous silica and largely crystalline hafnia", "design": {"dopant": "Sr", "codopant": "Th", "share": 75}, "added_cations_1e14_per_cm2": {"Sr": 1.81, "Th": 5.44}, "method": "Learned potentials made this structure. NEP89 quenched the two films, and PET-MAD relaxed them, and then, with every mass set to 25 u, melted the middle of the stack at 5000 K, held it at 3200 K for 4.5 ps, cooled it to 1400 K in 9 ps and then to 100 K, and relaxed it. r²SCAN at 500 eV (PAW, Γ point, dipole correction) then relaxed it for up to 12 steps, towards 0.12 eV/Å. Atoms tagged 0 stayed where the potentials put them, and those tagged 2 moved as one body. The undoped stacks' and crystalline oxides' values were calculated beforehand in the DFT code, with the same PAW files. A threshold shift is the vacuum step of a blank, which is the same stack with a layer of HfO₂, less this stack's.", "check_against_measurements": "This method missed its check: for six elements, differences between mean shifts were 0.32 V off, where 0.25 was allowed and predicting no change gives 0.44. That supports a large change's direction, and not its size. The other quantities are unchecked. Measured with Sr alone, in other stacks: the most negative of five caps of unknown dose (Kirsch et al., Applied Physics Letters, 2008), whose shifts were 0.25 to 0.6 V in size (Sivasubramani et al., VLSI Symposium 2007). No measured shift was compared for Th.", "limits": "There is no silicon channel, gate metal or fixed charge, and the layer was put at the interface by hand. The potentials have no explicit long-range electrostatics. PET-MAD's energies favour large dipoles more than r²SCAN's do, so it probably exaggerates differences between layers. The slab's free faces can set its gap. The melt's height is fixed by an assumed volume for each oxide, which the added thickness mostly repeats.", "note": "This is one small glass. Its step scatters from glass to glass by 0.6 to 1.2 V, depending on the layer, so only the mean of many is a prediction. A state's shares are as the DFT code divides it among the atoms, and another division would give other shares.", "zero_of_the_shifts": "The blank only adds HfO₂ to HfO₂, which should shift nothing, yet its vacuum step lies 0.26 ± 0.05 V from that of the stack with no layer, for an unknown cause. So the zero of these shifts is unsure by about that much, and those from the blank were mostly more negative than the measured ones.", "threshold_shift_of_all_cells_V": {"mean": -0.555, "standard_error": 0.072, "cells": 128, "mean_from_the_stack_with_no_layer": -0.291}, "r2SCAN": {"vacuum_step_hafnia_less_silica_eV": -0.747, "slab_gap_eV": 4.398, "highest_filled_state_shares": {"O": 0.95, "Si": 0.0, "Hf": 0.04, "Th": 0.01, "Sr": 0.0}, "lowest_empty_state_shares": {"O": 0.43, "Si": 0.0, "Hf": 0.49, "Th": 0.07, "Sr": 0.0}, "threshold_shift_V": -0.592, "largest_force_left_eV_per_angstrom": 0.094, "dopants": {"Sr": {"effective_coordination_number": 5.14, "oxygen_bond_angstrom": 2.484, "share_of_its_oxygens_on_Si": 0.73, "share_of_its_oxygens_on_Hf": 0.27}, "Th": {"effective_coordination_number": 6.11, "oxygen_bond_angstrom": 2.367, "share_of_its_oxygens_on_Si": 0.38, "share_of_its_oxygens_on_Hf": 0.66}}, "Si_O_Si_bridges": 41, "oxygens_on_one_Si": 14, "O_O_bonds": 0}, "structure_from_the_learned_potentials": {"cell_angstrom": [10.5, 10.5, 30.0], "elements": "O Si O O O O Si O O O Si O O O Si O O Si O Si O Si O O O Si O Si Si O Si Si O O O O Si O O O O O Si O O O O O Si Si Si Si O O O O O O O O Si O O Si Si Si O O Si O Si O Hf O O O Hf Hf Hf O O O Hf Hf O O O Hf Hf O O Hf O O O O Hf O O Hf Hf Hf O O O O O O Hf O Hf O O O O O Hf O Hf Hf O Hf O Hf O O O O O O Hf O Hf O O O O O Hf Hf O O O O O Th Sr O O Sr O O Th O Th O O O O O Th O Th O O Th", "tags": "1010111101100101101110101000101111011100001000010010101001000001011011002222222111221221121211111221122211222111212121212121212122112212121112111111111111111111111111", "positions_angstrom": [[0.416, 9.443, 14.802], [9.276, 6.598, 9.096], [2.779, 0.651, 11.49], [2.996, 5.014, 5.379], [7.046, 4.71, 11.974], [6.036, 10.323, 13.086], [2.709, 4.08, 15.573], [3.691, 5.252, 16.123], [1.563, 6.036, 7.11], [8.839, 6.285, 10.638], [1.21, 0.526, 11.929], [9.256, 2.443, 7.663], [2.486, 1.594, 9.103], [8.665, 10.143, 13.521], [8.118, 1.306, 7.552], [6.705, 9.739, 10.575], [4.931, 6.204, 12.791], [5.619, 5.34, 8.65], [1.038, 1.127, 13.451], [3.516, 0.678, 10.072], [9.26, 5.387, 13.201], [3.418, 9.474, 7.633], [2.644, 3.887, 13.968], [8.483, 7.932, 8.577], [1.023, 0.916, 16.221], [4.455, 5.193, 6.082], [5.246, 6.572, 5.719], [1.819, 4.564, 6.446], [9.287, 9.316, 14.817], [4.248, 5.209, 7.74], [1.434, 0.264, 14.783], [0.432, 3.083, 10.556], [1.179, 4.332, 16.11], [9.533, 3.806, 11.056], [0.328, 7.123, 9.042], [4.294, 3.903, 11.932], [7.38, 0.738, 13.261], [1.708, 3.507, 11.446], [0.644, 3.569, 8.95], [4.739, 2.2, 7.796], [10.146, 8.079, 6.668], [4.772, 8.794, 7.057], [6.02, 9.082, 11.971], [6.522, 4.073, 8.131], [7.016, 1.912, 6.518], [3.622, 9.763, 9.236], [6.17, 6.789, 8.178], [5.036, 1.242, 10.346], [5.922, 2.996, 7.04], [5.887, 7.631, 6.804], [6.618, 0.868, 10.379], [8.675, 8.676, 7.152], [0.896, 9.438, 11.92], [8.685, 10.321, 7.201], [0.287, 1.465, 10.9], [0.257, 4.085, 6.343], [2.465, 3.141, 6.967], [4.045, 7.765, 15.043], [2.119, 8.528, 7.486], [7.323, 1.287, 8.967], [10.026, 3.853, 7.797], [3.101, 0.407, 6.9], [5.366, 3.873, 5.78], [5.428, 5.085, 11.77], [0.922, 7.451, 7.549], [8.656, 4.996, 11.753], [7.084, 7.979, 12.377], [9.201, 5.213, 8.197], [2.763, 4.308, 12.384], [5.365, 5.454, 10.196], [3.167, 1.871, 7.648], [7.318, 8.254, 6.314], [9.729, 2.503, 23.092], [8.374, 9.507, 24.552], [3.123, 6.002, 24.562], [8.373, 6.002, 24.553], [9.742, 6.002, 23.085], [7.072, 4.25, 24.191], [9.741, 9.504, 23.083], [7.005, 5.228, 19.952], [6.442, 9.036, 15.492], [7.11, 6.614, 16.842], [1.827, 7.752, 24.192], [7.078, 7.753, 24.183], [1.252, 8.168, 19.64], [8.315, 0.767, 22.602], [5.924, 2.505, 24.62], [2.706, 7.06, 16.537], [8.166, 8.044, 20.53], [3.065, 4.245, 22.611], [7.275, 10.43, 18.436], [1.819, 0.755, 24.199], [1.854, 2.745, 19.97], [5.213, 8.952, 17.632], [4.288, 5.973, 20.938], [4.472, 8.72, 11.81], [4.526, 9.672, 15.847], [0.671, 2.503, 24.621], [5.594, 4.25, 22.807], [7.29, 8.572, 17.24], [3.121, 4.227, 20.531], [4.489, 6.003, 23.089], [0.346, 4.25, 22.809], [5.934, 6.008, 24.612], [9.662, 0.98, 18.523], [9.585, 2.39, 21.03], [3.078, 7.755, 22.607], [5.593, 0.757, 22.807], [4.477, 2.504, 23.098], [4.068, 4.036, 18.79], [2.946, 1.028, 20.448], [6.188, 3.48, 17.219], [5.935, 9.501, 24.613], [6.976, 9.816, 20.873], [5.604, 7.754, 22.795], [1.528, 6.76, 14.774], [7.072, 0.756, 24.19], [6.533, 7.846, 19.311], [4.489, 9.504, 23.091], [2.992, 7.488, 20.35], [3.115, 2.506, 24.58], [5.575, 9.76, 19.449], [8.316, 4.244, 22.603], [8.526, 4.058, 20.363], [0.682, 6.006, 24.616], [4.186, 2.535, 21.074], [3.123, 9.506, 24.563], [3.935, 9.427, 20.738], [0.345, 0.757, 22.808], [3.064, 0.766, 22.612], [4.587, 2.413, 17.604], [3.576, 6.929, 18.483], [1.82, 4.25, 24.198], [8.366, 2.505, 24.571], [9.38, 6.228, 20.889], [0.356, 7.754, 22.799], [7.55, 2.484, 19.525], [8.329, 7.755, 22.598], [8.466, 0.81, 20.276], [0.132, 6.417, 19.253], [9.51, 9.534, 20.894], [0.681, 9.5, 24.614], [1.736, 5.754, 20.321], [9.138, 7.918, 18.688], [9.343, 3.138, 16.598], [5.674, 5.669, 18.362], [9.109, 8.788, 11.363], [1.742, 0.427, 18.985], [3.025, 2.719, 16.424], [6.522, 6.822, 14.408], [8.851, 9.846, 16.314], [2.943, 10.21, 14.546], [10.157, 5.787, 15.255], [9.01, 7.72, 14.815], [7.727, 1.733, 16.786], [4.462, 0.968, 19.066], [2.611, 9.034, 16.909], [9.982, 4.481, 18.964], [2.342, 5.86, 12.194], [7.471, 1.389, 11.711], [2.905, 7.797, 13.01], [7.456, 1.713, 14.5], [0.546, 9.526, 17.836], [5.308, 0.976, 16.401], [0.723, 6.835, 17.28], [0.643, 2.609, 17.852]]}, "structure_after_r2SCAN": {"cell_angstrom": [10.5, 10.5, 30.0], "elements": "O Si O O O O Si O O O Si O O O Si O O Si O Si O Si O O O Si O Si Si O Si Si O O O O Si O O O O O Si O O O O O Si Si Si Si O O O O O O O O Si O O Si Si Si O O Si O Si O Hf O O O Hf Hf Hf O O O Hf Hf O O O Hf Hf O O Hf O O O O Hf O O Hf Hf Hf O O O O O O Hf O Hf O O O O O Hf O Hf Hf O Hf O Hf O O O O O O Hf O Hf O O O O O Hf Hf O O O O O Th Sr O O Sr O O Th O Th O O O O O Th O Th O O Th", "tags": "1010111101100101101110101000101111011100001000010010101001000001011011002222222111221221121211111221122211222111212121212121212122112212121112111111111111111111111111", "positions_angstrom": [[0.425, 9.678, 14.717], [9.276, 6.598, 9.096], [2.694, 0.63, 11.448], [2.996, 5.014, 5.379], [6.962, 4.699, 11.928], [6.006, 10.472, 12.976], [2.761, 4.446, 15.408], [3.803, 5.619, 15.83], [1.563, 6.036, 7.11], [8.783, 6.278, 10.611], [1.102, 0.539, 11.795], [9.256, 2.443, 7.663], [2.486, 1.594, 9.103], [8.655, 10.286, 13.33], [8.118, 1.306, 7.552], [6.675, 9.788, 10.526], [4.802, 6.204, 12.721], [5.619, 5.34, 8.65], [0.852, 1.258, 13.241], [3.491, 0.675, 10.071], [9.175, 5.401, 13.137], [3.418, 9.474, 7.633], [2.492, 4.199, 13.836], [8.483, 7.932, 8.577], [0.877, 1.304, 15.982], [4.455, 5.193, 6.082], [5.246, 6.572, 5.719], [1.819, 4.564, 6.446], [9.296, 9.478, 14.625], [4.248, 5.209, 7.74], [1.371, 0.568, 14.622], [0.344, 3.068, 10.519], [1.348, 4.809, 16.17], [9.44, 3.789, 10.995], [0.328, 7.123, 9.042], [4.193, 3.905, 11.842], [7.375, 0.872, 13.12], [1.597, 3.457, 11.442], [0.644, 3.569, 8.95], [4.739, 2.2, 7.796], [10.146, 8.079, 6.668], [4.772, 8.794, 7.057], [5.954, 9.175, 11.919], [6.522, 4.073, 8.131], [7.016, 1.912, 6.518], [3.622, 9.763, 9.236], [6.17, 6.789, 8.178], [4.991, 1.273, 10.33], [5.922, 2.996, 7.04], [5.887, 7.631, 6.804], [6.573, 0.911, 10.341], [8.675, 8.676, 7.152], [0.798, 9.447, 11.818], [8.685, 10.321, 7.201], [0.2, 1.437, 10.726], [0.257, 4.085, 6.343], [2.465, 3.141, 6.967], [3.89, 8.105, 14.753], [2.119, 8.528, 7.486], [7.323, 1.287, 8.967], [10.026, 3.853, 7.797], [3.101, 0.407, 6.9], [5.366, 3.873, 5.78], [5.343, 5.078, 11.736], [0.922, 7.451, 7.549], [8.571, 4.977, 11.711], [6.978, 8.038, 12.32], [9.201, 5.213, 8.197], [2.664, 4.394, 12.218], [5.317, 5.484, 10.173], [3.167, 1.871, 7.648], [7.318, 8.254, 6.314], [9.625, 2.889, 22.756], [8.27, 9.892, 24.217], [3.02, 6.388, 24.227], [8.27, 6.388, 24.218], [9.638, 6.387, 22.75], [6.969, 4.636, 23.856], [9.638, 9.89, 22.748], [6.889, 5.568, 19.676], [6.379, 9.216, 15.229], [7.112, 6.893, 16.647], [1.723, 8.138, 23.857], [6.975, 8.139, 23.848], [1.151, 8.536, 19.364], [8.212, 1.152, 22.266], [5.82, 2.89, 24.285], [2.569, 7.375, 16.237], [8.068, 8.422, 20.217], [2.962, 4.631, 22.276], [7.211, 10.787, 18.144], [1.716, 1.14, 23.864], [1.761, 3.133, 19.704], [5.12, 9.281, 17.346], [4.208, 6.348, 20.598], [4.414, 8.833, 11.736], [4.492, 9.98, 15.551], [0.568, 2.889, 24.286], [5.491, 4.636, 22.472], [7.224, 8.875, 16.99], [3.053, 4.6, 20.203], [4.386, 6.389, 22.754], [0.242, 4.636, 22.474], [5.83, 6.394, 24.276], [9.565, 1.398, 18.154], [9.477, 2.763, 20.695], [2.974, 8.141, 22.272], [5.49, 1.143, 22.472], [4.374, 2.89, 22.763], [3.999, 4.354, 18.46], [2.871, 1.398, 20.132], [6.186, 3.822, 16.897], [5.831, 9.887, 24.278], [6.877, 10.183, 20.573], [5.501, 8.14, 22.46], [1.446, 6.91, 14.495], [6.969, 1.141, 23.855], [6.432, 8.196, 19.028], [4.385, 9.89, 22.756], [2.897, 7.858, 20.022], [3.012, 2.892, 24.245], [5.491, 10.126, 19.134], [8.213, 4.63, 22.268], [8.422, 4.435, 20.038], [0.579, 6.392, 24.281], [4.107, 2.912, 20.747], [3.019, 9.892, 24.228], [3.842, 9.797, 20.414], [0.242, 1.143, 22.473], [2.961, 1.152, 22.277], [4.609, 2.724, 17.296], [3.466, 7.252, 18.166], [1.717, 4.636, 23.863], [8.262, 2.89, 24.236], [9.278, 6.598, 20.577], [0.252, 8.139, 22.463], [7.461, 2.85, 19.173], [8.225, 8.141, 22.263], [8.354, 1.179, 19.959], [0.039, 6.779, 18.968], [9.424, 9.934, 20.547], [0.578, 9.886, 24.279], [1.65, 6.116, 20.005], [9.042, 8.288, 18.403], [9.359, 3.691, 16.212], [5.555, 6.022, 18.079], [9.002, 8.761, 11.326], [1.658, 0.854, 18.664], [3.053, 3.022, 16.142], [6.359, 6.934, 14.313], [8.793, 10.065, 16.072], [2.926, 10.727, 14.433], [10.028, 5.884, 15.189], [9.02, 7.896, 14.554], [7.749, 2.12, 16.516], [4.392, 1.332, 18.774], [2.49, 9.327, 16.638], [9.877, 4.865, 18.64], [2.276, 5.904, 11.794], [7.445, 1.512, 11.593], [2.752, 7.814, 12.747], [7.494, 1.924, 14.289], [0.444, 9.875, 17.586], [5.364, 1.274, 16.145], [0.575, 7.244, 16.999], [0.636, 2.987, 17.624]]}, "run_times": ["melt and quench of 2 cells with the learned potential PET-MAD, 64 runs (166 atoms): 2,112 to 5,669 s each on 4 vCPUs (AMD EPYC, Intel Xeon).", "r²SCAN relaxation, 128 runs (166 atoms): 172 to 1,540 s each on 16 vCPUs (AMD EPYC, Intel Xeon).", "HSE06 single point, 4 runs (166 atoms): 456 to 964 s each on 16 vCPUs (AMD EPYC, Intel Xeon)."]}